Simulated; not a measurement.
{"formula": "Y2NiGa3", "space_group": "Cm", "property": "optical response and colour of a metal", "method": {"name": "r²SCAN", "program": "dft", "known_error": "In our tests on 21 metals, its reflectance near 633 nm missed the measured one by 4 percentage points in the median, but by 19 to 28 in copper, TiN and AuAl₂, and in an earlier test by 38 in VN."}, "notes": ["The spectrum is that of independent particles, without local fields or spin–orbit coupling. The free electrons' damping isn't calculated, but taken as 0.1 eV. The transitions between bands are smeared by 0.1 eV, and their lifetimes, which would smooth peaks and dips, are left out.", "A reflectance is a flat surface's at normal incidence, and the colour is that of its mirror reflection in daylight. They and ε are means over polarisations. The film is free-standing and has that mean ε, and the sunlight is AM1.5G. The sphere is far smaller than the wavelength, and a value for a range is a mean over photon energy.", "The lowest plasmon is taken as the first energy at which ε₁ rises through zero with an ε₂ under 2, or under 5 if that zero is sharp. The strongest peak of energy loss can lie far higher. Over 8 eV ε₁ often grazes zero, so the plasmon can be many eV wide, and another zero could have counted. Its energy hasn't been tested against measurement."], "caution": "The crystal's structure or ground state is in some doubt; see the notes after the results.", "values": {"unscreened_plasma_energy_of_free_electrons_eV": 3.31, "least_unscreened_plasma_energy_over_polarisations_eV": 2.65, "polarisation_of_plasmon_and_onset": "in the direction in which the crystal conducts best", "lowest_plasmon_eV": 14.09, "interband_onset_eV": null, "reflectance_percent": {"450 nm": 48, "550 nm": 48, "633 nm": 52, "650 nm": 52}, "permittivity_at_633_nm": {"ε1": 1.5, "ε2": 18}, "interband_ε2": {"0.5 eV": 43, "0.75 eV": 43, "1 eV": 28, "1.25 eV": 26, "1.5 eV": 23, "2 eV": 18, "3 eV": 15, "5 eV": 9.5}, "colour_CIELAB": {"L*": 75, "a*": 2, "b*": 1, "C*": 2}, "sunlight_absorbed_by_an_opaque_piece_percent": 45, "daylight_through_a_10_nm_film_percent": 26, "width_of_hyperbolic_range_eV": 0.0, "absorption_of_a_small_sphere_in_water_um2_per_um3": {"400 to 700 nm": 15, "700 to 1350 nm": 5.7}, "mean_interband_ε2_from_800_to_2500_nm": 32}, "structure": {"cell": {"a": 10.202, "b": 4.318, "c": 7.101, "beta": 133.08}, "sites": [["Y", "2a", 0, 0, 0], ["Y", "2a", 0.0815, 0, 0.5826], ["Ni", "2a", 0.3696, 0, 0.5673], ["Ga", "2a", 0.3737, 0, 0.1933], ["Ga", "2a", 0.6856, 0, 0.9716], ["Ga", "2a", 0.7144, 0, 0.4149]], "relaxed_in": "r²SCAN", "starting_structure": "a calculated one from the Alexandria database"}, "ground_state": {"method": "r²SCAN", "program": "dft", "energy_above_hull_meV_per_atom": 33, "magnetic_order": "none"}, "notes_on_the_results": {"notes": ["The free electrons' plasma energy is 3.31 eV (3.8 along b, 3.4 nearly perpendicular to the ab plane and 2.6 at 5° from a). The plasmon is given for light polarised in the direction in which the crystal conducts best. That polarisation's ε₁ first rises through zero at 1.32 eV, but with an ε₂ of 16 that is too damped to count as a plasmon. The lowest zero that is sharp, or has little loss, is the plasmon at 14.09 eV.", "For light polarised in the direction in which the crystal conducts best, the ε₂ of the transitions between bands is already over 1 at 0.3 eV, the lowest energy that is looked at, so no onset is given. A clear window, in which it stays under 1 just above the plasmon, is looked for only where the plasmon lies under 5 eV.", "At 633 nm, by axis, ε is −3.3 + 15i at 20° from c, 3.4 + 16i along b and 4.4 + 24i at 24° from a. Depending on the polarisation, the reflectance runs from 47 to 54%, a contrast of 7 points.", "The absorption of a small sphere of it in water has no strong, clear peak between 0.5 and 5 eV, but rises to 58 μm² per μm³ by 5 eV. The sphere's plasmon needs ε₁ near −3.5 and a small ε₂.", "From 0.36 eV to 4.36 eV, ε₁ is negative for one polarisation and positive for another. But to count as hyperbolic it has to be larger in size than ε₂ in both, and no such range is 0.05 eV wide. Within that stretch it comes nearest at 0.58 eV, where ε is −25 + 51i along b and 22 + 45i at 20° from c.", "The remaining notes are on the crystal's structure and ground state.", "The crystal lies 33 meV per atom above another structure of this formula, one built by analogy with a form of Lu₂CoGa₃, in space group P6_3/mmc."]}, "run_times": {"this_property": ["r²SCAN single point with independent-particle optics (6 atoms, 540 k-points, 270-point k-mesh for the optics, 89 bands, k·p interpolation between the k-points): 1.8 min on 4 vCPUs (Intel Xeon)."]}}